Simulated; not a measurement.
{"formula": "OsAl2", "space_group": "I4/mmm", "property": "lattice thermal conductivity", "of": {"temperature_K": 300}, "method": {"name": "the phonons' Boltzmann equation with three-phonon, four-phonon and isotope scattering, and wave-like tunnelling between branches, on forces from r²SCAN", "program": "Our DFT code, phono3py 4.13 and FourPhonon 1.3, with our own scripts for the force constants", "known_error": "In our test of r²SCAN near 300 K on 44 crystals that are bonded in three dimensions, it lay typically 13% above single crystals' measured values and 50% above polycrystals', and one in ten was off by a factor of 2."}, "notes": ["The conductivity is a mean over directions, for the perfect lattice as it is at 0 K, whether or not that survives to this temperature.", "The force constants were fitted to the forces in 88 randomly displaced supercells, with Born charges found by perturbation theory in our DFT code with r²SCAN.", "The strongest bonds set the cubic forces' share, which says little of a loosely held atom.", "The carriers' medians are weighted by the heat that each mode carries, and that of the free path needn't be the product of the other two. These medians follow whichever modes still carry the heat, so more scattering can raise them.", "Branches are counted from the lowest at each wavevector.", "The phonons' mesh has 6,174 wavevectors, and a listed mode's share of the heat is that of all its equivalent wavevectors together. The modes nearest Γ also stand for the longer waves that the mesh misses, so their shares, and those of the lowest frequencies, depend on the mesh.", "The grains' walls are taken to scatter every phonon.", "Wavevectors q are in the reciprocal axes of the conventional cell.", "The values leave out spin–orbit coupling.", "The remaining notes are on the crystal's structure and ground state.", "In an intermetallic compound, boride, carbide or silicide of a transition metal, the gap in r²SCAN can be too wide as well as too narrow."], "values": {"conductivity_W_per_m_K": 23, "conductivity_by_axis_W_per_m_K": {"a": 23, "b": 23, "c": 23}, "isotopically_pure_conductivity_W_per_m_K": 24, "conductivity_in_100_nm_grains_W_per_m_K": 13, "frequency_below_which_heat_is_carried_in_100_nm_grains_cm-1": {"50%": 125, "90%": 332}, "percent_of_heat_by_the_lowest_three_branches_in_100_nm_grains": 76, "lattice_thermal_diffusivity_mm2_per_s": 9.0, "isochoric_heat_capacity_MJ_per_m3_K": 2.57, "heat_carriers": {"median_free_path_nm": 67, "median_speed_km_per_s": 3.4, "median_lifetime_ps": 19, "percent_of_heat_capacity_that_carries_half_the_heat": 1.8}, "frequency_below_which_heat_is_carried_cm-1": {"50%": 93, "90%": 291}, "percent_of_heat_by_frequency_cm-1": {"0 to 50": 26, "50 to 100": 29, "100 to 150": 21, "150 to 200": 9, "200 to 250": 1, "250 to 300": 4, "300 to 350": 5, "over 350": 4}, "percent_of_heat_by_branch": {"1": 29, "2": 26, "3": 31, "4": 1, "5": 3, "6": 4, "7 to 9": 6}, "modes_that_carry_the_most_heat": [{"branch": 3, "at": "q = (1/21, 0, 0)", "equivalent_wavevectors": 4, "frequency_cm-1": 30, "speed_km_per_s": 6.0, "lifetime_ps": 290, "percent_of_heat": 5.0}, {"branch": 1, "at": "q = (1/21, 0, 1/7)", "equivalent_wavevectors": 8, "frequency_cm-1": 26, "speed_km_per_s": 3.4, "lifetime_ps": 290, "percent_of_heat": 3.1}, {"branch": 3, "at": "q = (0, 0, 1/7)", "equivalent_wavevectors": 2, "frequency_cm-1": 34, "speed_km_per_s": 5.8, "lifetime_ps": 280, "percent_of_heat": 2.7}, {"branch": 2, "at": "q = (1/21, 0, 0)", "equivalent_wavevectors": 4, "frequency_cm-1": 23, "speed_km_per_s": 4.5, "lifetime_ps": 180, "percent_of_heat": 1.8}, {"branch": 3, "at": "q = (1/21, 0, 1/7)", "equivalent_wavevectors": 8, "frequency_cm-1": 50, "speed_km_per_s": 6.3, "lifetime_ps": 44, "percent_of_heat": 1.6}, {"branch": 1, "at": "q = (1/21, 0, 0)", "equivalent_wavevectors": 4, "frequency_cm-1": 21, "speed_km_per_s": 4.1, "lifetime_ps": 150, "percent_of_heat": 1.3}, {"branch": 3, "at": "q = (2/21, 1/21, 1/7)", "equivalent_wavevectors": 16, "frequency_cm-1": 81, "speed_km_per_s": 5.8, "lifetime_ps": 28, "percent_of_heat": 1.2}, {"branch": 3, "at": "q = (1/21, 1/21, 0)", "equivalent_wavevectors": 4, "frequency_cm-1": 46, "speed_km_per_s": 6.3, "lifetime_ps": 70, "percent_of_heat": 1.2}], "heat_capacity_weighted_anharmonic_linewidth_percent_of_frequency": 0.79, "cubic_forces_at_classical_thermal_displacements_percent_of_harmonic": 11, "four_phonon_percent_of_heat_carrying_phonons_scattering": 3, "tunnelling_percent_of_conductivity": 0}, "structure": {"cell": {"a": 3.157, "c": 8.31}, "sites": [["Os", "2a", 0, 0, 0], ["Al", "4e", 0, 0, 0.3387]], "relaxed_in": "r²SCAN", "starting_structure": "a calculated one from the Materials Project"}, "ground_state": {"method": "r²SCAN", "program": "our DFT code", "energy_above_hull_meV_per_atom": 0, "magnetic_order": "none"}, "notes_on_the_results": {"notes": ["The conductivity would be 3% higher without four-phonon scattering, and unchanged in the relaxation-time approximation.", "Our own correction for the longest sound waves, which phono3py's mesh samples poorly, gives 9% of the conductivity.", "By the fitted force constants, the lowest optical mode at Γ is 256 cm⁻¹, moving the atoms mostly perpendicular to c, with 78% of its kinetic energy on Al and 22% on Os; and the lowest mode of the waves that double the cell, at q = (1/2, 0, 1/2), is 121 cm⁻¹, moving the atoms mostly along c, with 94% of its kinetic energy on Os. A mode can be low because its atoms are heavy, so these shares needn't show which atom is held most loosely.", "A separate calculation of its harmonic spectrum, by frozen waves, found no imaginary mode at its own wavevectors.", "The remaining notes are on the crystal's structure and ground state.", "An estimate puts this formula's other structure higher. It rests on a stored DFT result in VASP's r²SCAN+rVV10, shifted by a fit to the scale of our DFT code's r²SCAN. Only the shift depends on a structure that a learned potential relaxed."]}, "run_times": {"this_property": ["Drawing of randomly displaced supercells: 1 s on 4 vCPUs (AMD EPYC).", "Our DFT code, r²SCAN single point, 92 runs: from 5 s (18 atoms, 24 k-points) to 44 s (27 atoms, 18 k-points) on 4 vCPUs, summing to 24 min.", "Our DFT code, r²SCAN DFPT permittivity and Born charges with their ground state (3 atoms, 512 k-points, further k-points of its own for the field's response): 17 s on 4 vCPUs (Intel Xeon Platinum 8259CL).", "phono3py and FourPhonon, phonon Boltzmann transport with three-phonon scattering and randomly sampled four-phonon processes, after a fit of force constants to given forces (3 atoms, 6,174 three-phonon q-points): 6.2 min on 16 vCPUs (AMD EPYC).", "Together these used 3.3 vCPU-hours."]}}